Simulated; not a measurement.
{"formula": "CdAl4As4Se", "space_group": "R3m", "property": "elastic stiffness", "method": {"name": "r²SCAN, from the stresses under strains of about 1% with the atoms relaxed, at 0 K", "program": "dft", "known_error": "In our tests of r²SCAN on semiconductors and insulators without moments, the bulk modulus was typically 6% from the measured one (167 crystals), and the shear modulus 4%, mostly too high (57)."}, "notes": ["The constants are the independent ones, in Voigt's notation, with x along a and y in the plane of a and b.", "The first three moduli are a polycrystal's, as Hill's means of Reuss's and Voigt's bounds, and they give the sound speeds and the Debye temperature. The hydrostatic bulk modulus is a single crystal's, in the limit of zero pressure. The minimum conductivity is Cahill's estimate of what vibrations alone would carry in the same solid fully disordered, at high temperature, and isn't the crystal's.", "An elastically stable crystal can still have unstable vibrations.", "The remaining notes are on the crystal's structure and ground state.", "The gap in r²SCAN is typically 20 to 30% too narrow, by our tests."], "structure": {"cell": {"a": 4.05, "c": 50.354}, "sites": [["Cd", "3a", 0, 0, 0], ["Al", "3a", 0, 0, 0.1964], ["Al", "3a", 0, 0, 0.4], ["Al", "3a", 0, 0, 0.5944], ["Al", "3a", 0, 0, 0.7982], ["As", "3a", 0, 0, 0.0512], ["As", "3a", 0, 0, 0.2455], ["As", "3a", 0, 0, 0.4491], ["As", "3a", 0, 0, 0.8473], ["Se", "3a", 0, 0, 0.642]], "relaxed_in": "r²SCAN", "starting_structure": "a calculated one, made by putting other elements into a structure from the Materials Project or the Crystallography Open Database and relaxing it with the learned potential PET-OMat"}, "values": {"bulk_modulus_GPa": 70.5, "shear_modulus_GPa": 36.9, "young_modulus_GPa": 94.1, "poisson_ratio": 0.28, "elastically_stable": true, "elastic_constants_GPa": {"C11": 126, "C12": 43.9, "C13": 37.9, "C33": 143, "C44": 30.9, "C14": -10.7}, "density_g_per_cm3": 4.17, "hydrostatic_bulk_modulus_GPa": 70.5, "bulk_modulus_bounds_GPa": [70.5, 70.5], "shear_modulus_bounds_GPa": [34.7, 39.0], "universal_anisotropy_index": 0.62, "bulk_over_shear_modulus": 1.91, "young_moduli_along_x_y_z_GPa": [100, 100, 126], "linear_compressibilities_along_x_y_z_per_TPa": [4.9, 4.9, 4.4], "longitudinal_sound_speed_km_per_s": 5.36, "transverse_sound_speed_km_per_s": 2.97, "mean_sound_speed_km_per_s": 3.31, "debye_temperature_K": 342, "minimum_lattice_thermal_conductivity_W_per_m_K": 0.76}, "ground_state": {"method": "r²SCAN", "program": "dft", "energy_above_hull_meV_per_atom": 11, "magnetic_order": "none"}, "run_times": {"this_property": ["r²SCAN relaxation in a fixed cell for the elastic constants, 4 runs (10 atoms, 100 k-points, 4 steps): 17 to 24 s each on 16 vCPUs (AMD EPYC), summing to 80 s.", "r²SCAN relaxation in a fixed cell for the elastic constants (10 atoms, 100 k-points, 2 steps): 29 s on 4 vCPUs (AMD EPYC).", "Together these used 23 vCPU-minutes."]}}